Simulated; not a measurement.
{"formula": "LiP", "space_group": "P2_12_12_1", "property": "spin–orbit splittings at the band edges", "method": {"name": "r²SCAN with spin–orbit coupling", "program": "dft", "known_error": "In our tests on 11 semiconductors with no atom heavier than tellurium, r²SCAN's split-off energies were typically 5% under the measured ones (in Carrier and Wei, arXiv:cond-mat/0403409), while its gaps are usually too narrow, and its spin splittings have had only one test against measurement (Sakano et al., arXiv:1205.3005)."}, "notes": ["The bands, and so the gap, were made self-consistent with spin–orbit coupling, with no atom moved.", "Coordinates of k are in the reciprocal axes of the conventional cell.", "The remaining notes are on the crystal's structure and ground state.", "The gap in r²SCAN is typically 20 to 30% too narrow, by our tests."], "values": {"r²SCAN_gap_without_the_coupling_eV": 1.26, "r²SCAN_gap_with_the_coupling_eV": 1.25, "valence_top_at": "near k = (0, 0.29, 0)", "conduction_bottom_at": "near k = (0.08, 0, 0)", "valence_spin_splitting_meV": 7, "conduction_spin_splitting_meV": 5}, "structure": {"cell": {"a": 4.915, "b": 5.63, "c": 9.258}, "sites": [["Li", "4a", 0.1307, 0.1036, 0.0658], ["Li", "4a", 0.1569, 0.2178, 0.7539], ["P", "4a", 0.1199, 0.1637, 0.3672], ["P", "4a", 0.1369, 0.5376, 0.9519]], "relaxed_in": "r²SCAN", "starting_structure": "a calculated one from the Alexandria database"}, "ground_state": {"method": "r²SCAN", "program": "dft", "energy_above_hull_meV_per_atom": 7, "magnetic_order": "none"}, "notes_on_the_results": {"notes": ["Without the coupling, neither edge is a threefold level that lies clear of the other bands, so no split-off energy is given.", "Spins at the valence edge: the band's two branches lie 7.1 meV apart. The edge is a valley away from the k-points at which time reversal makes them meet, so it has no linear coefficient.", "Spins at the conduction edge: the band's two branches lie 4.9 meV apart. The edge lies 0.106 Å⁻¹ from Γ, where time reversal makes them meet, and 89 meV lower than the band there. That is more than the splitting, so the edge has been moved by something else, and no linear coefficient describes it. Close to Γ the band's branches part by 2αk, with α of 0.17 eV Å along [1 0 0] and next to nothing across it, which doesn't count as the edge's.", "The remaining notes are on the crystal's structure and ground state.", "The crystal lies 7 meV per atom above another structure of this formula, a measured one (COD 9015447) in space group P2_1/c."]}, "run_times": {"this_property": ["r²SCAN+SOC single point with band energies (16 atoms, 36 k-points, with a search for the band edges over many further k-points): 44 s on 16 vCPUs (Intel Xeon)."]}}